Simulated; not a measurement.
{"formula": "BaO", "space_group": "P6_3/mmc", "property": "core-level shift in X-ray photoemission", "of": {"line": "Ba 3d", "reference": "barium, in space group 229"}, "method": {"name": "r²SCAN without spin–orbit coupling, with a core electron taken out of one atom in a supercell of 72 atoms, and the valence electrons relaxed (ΔSCF). Our own script subtracts the reference crystal's result", "program": "VASP 6.6.1, with our DFT code and pydefect 0.10.1 for a charged supercell's images", "known_error": "In our tests on 16 lines of oxides with a gap, 11 shifts were 0.4 to 1.5 eV above the measured ones, by 1.1 on average, and the others, which were Ti's and those of the narrow-gap Bi₂O₂Se, were up to 0.8 below them."}, "notes": ["The hole leaves the supercell charged. The screening part includes a correction of +0.43 eV for its periodic images, with the electrons' permittivity of 4.1 to 4.3 that our DFT code gives in r²SCAN.", "Counted from the valence band's top, as the known error's measurements of such crystals are too, a shift tells as much of that top as of the atom's charge. Counted from the Fermi level, as most spectra are, the line would lie higher by up to that top's real distance from the conduction band. The top is r²SCAN's, whose error differs between kinds of state, so a small shift between two crystals with unlike tops may be the functional's.", "A positive shift is a higher binding energy than the reference's. The initial-state part is from the level's depth in the ground state, and the screening part is positive where the hole is screened less well than in the reference. Satellites, vibrations and surfaces are left out.", "The level's depth is from the crystal's own cell, and the screening part from two runs of the supercell with the same settings, with the hole and without. There the hole's atom is a species of its own, and the others may have softer PAW files.", "The reference was calculated at its measured structure.", "The remaining notes are on the crystal's structure and ground state.", "A real form can lie above another if it is made at high pressure or temperature. DFT can also misrank two forms, as r²SCAN puts rutile above anatase, and hcp Co above bcc.", "The gap in r²SCAN is typically 20 to 30% too narrow, by our tests."], "values": {"binding_energy_from_the_valence_band_top_eV": 778.22, "binding_energy_shift_eV": -2.28, "initial_state_part_eV": -3.85, "screening_part_eV": 1.56, "counted_from": "the valence band's top", "reference_counted_from": "the Fermi level"}, "structure": {"cell": {"a": 3.787, "c": 6.617}, "sites": [["Ba", "2c", "1/3", "2/3", 0.25], ["O", "2a", 0, 0, 0]], "relaxed_in": "r²SCAN", "starting_structure": "a calculated one from the Materials Project"}, "ground_state": {"method": "r²SCAN", "program": "our DFT code", "energy_above_hull_meV_per_atom": 15, "magnetic_order": "none"}, "notes_on_the_results": {"notes": ["The remaining notes are on the crystal's structure and ground state.", "The crystal lies 15 meV per atom above another structure of this formula, a measured one (COD 9008599) in space group Fm-3m."]}, "run_times": {"this_property": ["Our DFT code, r²SCAN DFPT permittivity and Born charges with their ground state (4 atoms, 320 k-points): 16 s on 4 vCPUs (AMD EPYC).", "pydefect, image-charge correction: 2 s on 4 vCPUs (AMD EPYC).", "Its runs, timed or not, include those on its reference."]}}